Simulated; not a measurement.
{"formula": "Cu4SiP8", "space_group": "I4_1/a", "property": "point defect", "of": {"defect": "N on P's site", "site": ["P", "16f", 0.0886, 0.1356, 0.3715]}, "method": {"name": "HSE06 supercell at one k-point, with the atoms held where r²SCAN left them after a search in PBEsol, and corrected for its size", "program": "VASP 6.6.1, with our DFT code for the band gap and the permittivities, and pydefect 0.10.1 for the correction", "known_error": "This sort of defect wasn't checked systematically, but donors' levels deeper than 0.1 eV were 0.3 eV from measured ones on average, and anion vacancies' 0.5 eV."}, "notes": ["An electron that might trap itself beside it wasn't sought. Only the nearest neighbours are listed, so longer bonds may be left out.", "The remaining notes are on the crystal's structure and ground state.", "The gap in r²SCAN is typically 20 to 30% too narrow, by our tests."], "structure": {"origin_choice": 2, "cell": {"a": 12.182, "c": 5.7}, "sites": [["Cu", "16f", 0.0121, 0.0481, 0.6893], ["Si", "4a", 0, 0.25, 0.125], ["P", "16f", 0.0886, 0.1356, 0.3715], ["P", "16f", 0.1536, 0.4776, 0.1041]], "relaxed_in": "r²SCAN", "starting_structure": "a calculated one from the Materials Project"}, "values": {"host_band_gap_eV": 1.92, "stable_charges": [0], "transition_levels": []}, "ground_state": {"method": "r²SCAN", "program": "our DFT code", "energy_above_hull_meV_per_atom": 8, "magnetic_order": "none"}, "notes_on_the_results": {"notes": ["Charges from +2 to −2 were calculated, in a supercell of 78 atoms whose images lie 12.1 Å apart. There, at one mean-value k-point, away from Γ, VASP relaxed 17 defect structures with PBEsol, and then, with r²SCAN, the best at each charge that the defect held. A relaxation stops, often at its first step in the second functional, once it is predicted to gain under 4 meV more in the first or 8 meV in the second, and that gain is counted. One that runs out of steps may have up to 50 meV left. The size correction (after Kumagai and Oba) uses a static permittivity of 15.1 to 15.5 by axis. Of two sites it is on the one that is lowest at a charge of 0, by 0.38 eV in PBEsol. Its other charges were started only there, and on another site its levels may differ.", "VASP then ran HSE06 on two of the defect's structures and on the perfect cell, with the atoms held. Those are the states that were stable in r²SCAN or might become so, and the hybrid hasn't tested any other charge. The valence-band top is the perfect cell's highest level, moved by r²SCAN's step from its k-point to the true top, and the gap of 1.9 eV is HSE06's by our DFT code.", "The defect is neutral at every Fermi level, with no level found in the gap. No positive state was found to be stable in the gap. No negative state was found to be stable in the gap (though the crossing (0/−2) lies only 0.07 eV inside the conduction band).", "Counting from the valence-band top, the study from r²SCAN's energies, in the same gap, has no level in the gap.", "At a charge of 0, it has 1 P at 1.73 Å, 1 Si at 1.80 Å and 2 Cu at 2.10 to 2.15 Å, where P had 1 P at 2.18 Å, 1 Si at 2.25 Å and 3 Cu at 2.30 to 2.58 Å (of which 1 Cu is now 3.20 Å away), and lies 0.4 Å off the site."]}, "run_times": {"this_property": ["Our DFT code, r²SCAN single point (26 atoms, 24 k-points): 16 s on 4 vCPUs (AMD EPYC).", "Our DFT code, HSE06 single point with band energies (26 atoms, 45 k-points, bands at 4 k-points): 5.0 min on 16 vCPUs (AMD EPYC).", "Our DFT code, r²SCAN single point with band energies (26 atoms, 45 k-points, bands at 4 k-points): 15 s on 4 vCPUs (AMD EPYC).", "Our DFT code, r²SCAN DFPT Γ-point phonons, permittivity and Born charges with their ground state (26 atoms, 45 k-points, further k-points of its own for the field's response): 1.7 min on 16 vCPUs (AMD EPYC).", "pydefect, finite-size charge corrections, 15 runs: 2 to 3 s each on 4 vCPUs, summing to 34 s.", "Its runs, timed or not, include those on the perfect crystal, and the semilocal search for the defect's structures."]}}